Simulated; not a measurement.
{"series": "MoO2Cl2* + Si* → MoO2Cl* + SiCl* on Mo(110)", "what_changes": "the layer that covers the face", "about": "These values are gathered from the members' own records, and the series may have further members that aren't given here. A pair of members is compared in the methods that have both. The methods disagree on it if two put it in opposite orders, each by more than any stated margin, and it's otherwise too close to tell if one is within that margin. Signs are counted likewise. A percentage is null where the mean size is within the margin. Agreement between methods doesn't show that they're right.", "quantities": [{"quantity": "the top above the reactants, in eV", "methods_and_checks": ["Plane-wave PAW DFT. rev-vdW-DF2 made the structures and vibrations, from starts that learned potentials proposed, and r²SCAN+rVV10, optB88-vdW and RPBE are single points on those structures. optB88-vdW is close kin to rev-vdW-DF2, so their agreement shows little. RPBE has no dispersion, so it binds large fragments too weakly, to the slab and to each other. A star marks what is adsorbed. Energies are electronic, with no zero-point energy unless they say so. PET-MAD ran with D3 dispersion. A covered cell keeps its whole layer, and no barrier to getting through that is counted. Against 15 barriers of small molecules on Ru, Rh, Ir and NiAl, derived from measurements (three are those of functionals that match molecular beams, one of them RPBE), the mean absolute error was 0.41 eV (46% of the mean size) in rev-vdW-DF2, 0.50 (55%) in r²SCAN+rVV10, 0.35 (39%) in optB88-vdW and 0.16 (18%) in RPBE. On average rev-vdW-DF2 put the 7 from the gas 0.56 eV (77%) too low, the 5 splittings on the surface 0.29 eV (31%) too low and the 3 recombinations 0.28 eV (22%) too high. In rev-vdW-DF2, 29 differences between them of over 0.2 eV (0.87 on average) were 58% off, and 86% had the right sign. So rev-vdW-DF2 missed our pass mark (0.2 eV and 25%, with differences under 50% off and 85% right in sign). RPBE met it. Trends between faces are barely tested. No measured case had a halogen, a precursor or a large ligand, or was on Mo or a silicide. That check is of clean faces. Among spectators only two values were checked, water's binding among O on Ru and CO's barrier to burning among O on Rh (with 0.44 of a layer, against the measured 0.5), and the mean absolute error was 0.18 eV (20% of the mean size) in rev-vdW-DF2, 0.33 (37%) in r²SCAN+rVV10, 0.18 (21%) in optB88-vdW and 0.27 (30%) in RPBE. These are too few for a pass."], "members": [{"member": "none", "note": "On the lowest proposed path DFT couldn't converge this step's saddle, so the barrier is only an estimate, which may be too high or too low.", "r²SCAN+rVV10": 1.58, "optB88-vdW": 1.42, "RPBE": 1.38}, {"member": "Si*, 12 in the cell, or 10.7 a nm²", "note": "Its own record lists doubts.", "rev-vdW-DF2": 0.86, "r²SCAN+rVV10": 1.01, "optB88-vdW": 0.83, "RPBE": 0.81}, {"member": "Si*, 19 in the cell, or 16.9 a nm²", "note": "Its own record lists doubts. ", "rev-vdW-DF2": 0.68, "r²SCAN+rVV10": 0.78, "optB88-vdW": 0.83, "RPBE": 0.68}]}]}